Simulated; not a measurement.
{"formula": "MgB4", "space_group": "Pnma", "property": "doping limits", "method": {"name": "r²SCAN supercells of the charged native defects, at one k-point, corrected for their size, and set against HSE06's band edges", "program": "VASP 6.6.1, with our DFT code for the band edges and the permittivity, and pydefect 0.10.1 for the correction", "known_error": "Where two crystals' limits differed by 0.75 eV or more, the one with the lower value had reached the higher measured carrier density in 26 of 26 p-type pairs, mostly against three oxides, and 36 of 47 n-type ones, and in wide gaps the limits can be too hopeful by 0.7 eV or more."}, "notes": ["A limit is the Fermi level at which the first of these native defects costs nothing, and says nothing of whether a dopant dissolves or is shallow."], "caution": "The crystal's structure or ground state is in some doubt; see the notes after the results.", "values": {"host_band_gap_eV": 0.67, "p_type_limit_above_valence_band_eV": -1.95, "n_type_limit_below_conduction_band_eV": 0.12, "growth_for_these_limits": "the best for each doping"}, "structure": {"cell": {"a": 5.483, "b": 4.38, "c": 7.398}, "sites": [["Mg", "4c", 0.043, 0.25, 0.1386], ["B", "4c", 0.0521, 0.25, 0.6478], ["B", "4c", 0.2214, 0.25, 0.8477], ["B", "8d", 0.1328, 0.0581, 0.4372]], "relaxed_in": "r²SCAN", "starting_structure": "a measured one from the Crystallography Open Database"}, "ground_state": {"method": "r²SCAN", "program": "our DFT code", "energy_above_hull_meV_per_atom": 0, "magnetic_order": "none"}, "notes_on_the_results": {"notes": ["The limits are from vacancies of Mg and B; interstitial Mg and B; the antisites Mg on B and B on Mg. Net charges are in brackets, with any spin. The elements' usual charges are no guide here, so each is taken with its electrons paired at growing charges of both signs, up to one that is too great for it, and beyond 4 only as far as its ions' full charges lead. One that involves only Mg keeps its usual charge, though. Unpaired electrons are tried where one of those states has a level for them. A listed state needn't be the defect's stable one anywhere in the gap, and at a high charge may include carriers that the host traps beside it. A defect that rebuilds its bonds in a way that wasn't calculated may cost less, which would make a limit too hopeful. The supercell has 120 atoms, and its images lie 10.2 Å apart. There, at one k-point, VASP relaxed 86 defect structures with PBEsol, and then, with r²SCAN, each defect's best at each charge that it held. A relaxation stops, often at its first step in the second functional, once it is predicted to gain under 4 meV more in the first or 8 meV in the second, and that gain is counted. One that runs out of steps may have up to 50 meV left. The size correction (after Kumagai and Oba) uses a static permittivity of 11 to 37 by axis.", "Aligned by the mean electrostatic potential, HSE06's valence-band top lies 0.21 eV below r²SCAN's, and its conduction-band bottom 0.01 eV above r²SCAN's, whose gap is 0.45 eV with the supercell's settings. The chemical potentials are bounded by the crystal's competing phases, calculated in our DFT code with r²SCAN at 0 K. Any lower form of its own formula is ignored.", "p-type limit: −1.95 eV, counted from the valence-band top into the gap, and so inside the band. Only with the Fermi level there would interstitial B (3+) cost nothing. This is in the growth that favours p-type doping most, with chemical potentials, counted from the elements at 0 K, of −0.22 eV for Mg and −0.16 eV for B, in equilibrium with solid MgB₂ from the Materials Project.", "In that growth, with the Fermi level at the valence-band top, the formation energies, in the order in which the donors would pin it, are 5.84 eV for interstitial B (3+), 4.46 eV for interstitial Mg (2+), 7.16 eV for Mg on B (3+), 4.80 eV for interstitial B (2+, spin 1/2), 6.12 eV for Mg on B (2+, spin 1/2), 4.20 eV for the B vacancy (+), 4.37 eV for interstitial B (+), 4.38 eV for B on Mg (+) and 5.69 eV for Mg on B (+, spin 1). Interstitial B (3+) has 6 B at 1.75 to 2.03 Å.", "n-type limit: 0.12 eV, counted from the conduction-band bottom into the gap. With the Fermi level there, the Mg vacancy (2−) costs nothing. By HSE06's edges that is too near the edge to tell whether n-type doping is hindered. This is in the same growth.", "In that growth, with the Fermi level at the conduction-band bottom, the formation energies, in the order in which the acceptors would pin it, are −0.24 eV for the Mg vacancy (2−), 2.43 eV for the B vacancy (3−), 2.30 eV for the B vacancy (2−, spin 1/2), 4.56 eV for B on Mg (3−), 5.85 eV for interstitial B (3−), 4.27 eV for B on Mg (2−, spin 1/2), 2.56 eV for the B vacancy (−), 4.00 eV for B on Mg (−), 4.19 eV for interstitial B (−) and 4.38 eV for Mg on B (−). Around the Mg vacancy (2−), its 11 nearest B (at first 2.36 to 2.75 Å away) move by under 0.05 Å on average.", "The B vacancy (3+), the B vacancy (2+), B on Mg (3+) and B on Mg (2+) are left out, since each doesn't hold that charge here, and takes electrons from the valence band or from distant atoms. Interstitial B (2−), Mg on B (3−) and Mg on B (2−) are left out, since each doesn't hold that charge here, and gives electrons to the conduction band or to distant atoms. A hole or an electron in a wide orbital that is made of a band's own states is taken to move with that band's edge from r²SCAN to HSE06. The formation energies above include that change, which is 0.43 eV for the B vacancy (+), 0.43 eV for interstitial B (3+), 0.21 eV for Mg on B (+, spin 1), 0.43 eV for Mg on B (3+), 0.21 eV for Mg on B (2+, spin 1/2), 0.04 eV for interstitial B (3−), 0.02 eV for B on Mg (3−) and 0.01 eV for B on Mg (2−, spin 1/2). Far inside a band, a charge state that wasn't calculated can form first, so the true limit may lie less far inside.", "The remaining notes are on the crystal's structure and ground state.", "In r²SCAN, a gap as narrow as this crystal's is often half the real one, or less."]}, "run_times": {"this_property": ["Our DFT code, r²SCAN single point (20 atoms, 48 k-points): 4 s on 4 vCPUs (AMD EPYC).", "Our DFT code, HSE06 single point with band energies (20 atoms, 108 k-points, bands at 3 k-points): 43 s on 16 vCPUs (AMD EPYC).", "Our DFT code, r²SCAN single point with band energies (20 atoms, 96 k-points, bands at 4 k-points): 9 s on 4 vCPUs (Intel Xeon).", "Our DFT code, r²SCAN DFPT Γ-point phonons, permittivity and Born charges with their ground state (20 atoms, 120 k-points, 1,568-point k-mesh for the field's response in a reduced basis): 3.5 min on 16 vCPUs (AMD EPYC).", "pydefect, finite-size charge corrections, 106 runs: 1 to 2 s each on 4 vCPUs, summing to 3.4 min.", "Its runs, timed or not, include those on the perfect crystal, and any on an element, but not those behind its hull of competing phases."]}}